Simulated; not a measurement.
{"formula": "YTaO4", "space_group": "C2/c", "property": "Seebeck coefficient against doping and temperature", "of": {"carriers": "holes"}, "method": {"name": "Boltzmann equation at a constant relaxation time, on HSE06's bands with spin–orbit coupling, as our own script fitted them to its levels and r²SCAN's", "program": "The DFT code and BoltzTraP2 26.3.1"}, "notes": ["BoltzTraP2 interpolated the bands from 307 k-points that symmetry leaves distinct, and misses further points near the edges by about 1 meV.", "Each mass is that of one parabolic band with as many holes and the same conductivity or Seebeck coefficient.", "The values without an axis are for grains of all orientations side by side. In so low a symmetry the axes are the conductivity's principal ones, which are found anew at each doping and temperature.", "While one sign of carrier conducts, the coefficient depends on how the relaxation time changes with energy, and not on its length. The second set of values has scattering in proportion to the density of states, which in doped crystals missed measurements by more, nearly always falling short, and sometimes had the wrong sign.", "Doping only moves the Fermi level in the static crystal's bands, which is crude at 10²¹ per cm³. Phonon drag and polarons are left out, and whether the crystal can be so doped or so heated isn't calculated.", "The remaining notes are on the crystal's structure and ground state.", "In a wide-gap oxide of Ti, V, Nb, Ta, Mo or W, the gap in r²SCAN is typically 0 to 15% below the measured edge of absorption, by our tests."], "caution": "Some of these results are doubtful; see the notes after them.", "structure": {"cell": {"a": 6.99, "b": 10.966, "c": 5.06, "beta": 130.65}, "sites": [["Y", "4e", 0, 0.1314, 0.25], ["Ta", "4e", 0, 0.6018, 0.25], ["O", "8f", 0.1575, 0.2903, 0.6607], ["O", "8f", 0.2426, 0.4686, 0.2118]], "relaxed_in": "r²SCAN", "starting_structure": "a calculated one from the Materials Project"}, "values": {"net_doping_per_cm3": [1e+18, 1e+19, 1e+20, 1e+21], "seebeck_coefficient_microvolt_per_K": {"300 K": [618, 420, 230, 89], "600 K": [725, 527, 331, 156], "900 K": [790, 592, 395, 209]}, "seebeck_coefficient_with_scattering_by_density_of_states_microvolt_per_K": {"300 K": [552, 355, 169, 32], "600 K": [648, 450, 255, 79], "900 K": [709, 511, 314, 127]}, "seebeck_coefficient_by_axis_microvolt_per_K": {"best conducting": {"300 K": [612, 415, 224, 82], "600 K": [711, 513, 317, 139], "900 K": [770, 571, 374, 186]}, "second": {"300 K": [627, 430, 240, 96], "600 K": [734, 536, 341, 163], "900 K": [800, 602, 404, 217]}, "third": {"300 K": [628, 431, 242, 112], "600 K": [764, 566, 371, 202], "900 K": [841, 643, 446, 259]}}, "conductivity_over_relaxation_time_1e18_per_ohm_m_s": {"300 K": [0.013, 0.13, 1.3, 11], "600 K": [0.01, 0.1, 1.0, 8.8], "900 K": [0.0078, 0.077, 0.77, 6.8]}, "conductivity_over_relaxation_time_by_axis_1e18_per_ohm_m_s": {"best conducting": {"300 K": [0.025, 0.25, 2.4, 19], "600 K": [0.019, 0.19, 1.8, 15], "900 K": [0.013, 0.13, 1.3, 11]}, "second": {"300 K": [0.0092, 0.092, 0.9, 8.3], "600 K": [0.008, 0.08, 0.79, 7.1], "900 K": [0.0063, 0.063, 0.62, 5.7]}, "third": {"300 K": [0.0046, 0.046, 0.46, 4.4], "600 K": [0.0044, 0.044, 0.44, 4.4], "900 K": [0.0041, 0.041, 0.41, 4.1]}}, "fermi_level_below_the_valence_band_top_eV": {"300 K": [-0.12, -0.06, 0.01, 0.12], "600 K": [-0.31, -0.19, -0.06, 0.08], "900 K": [-0.53, -0.35, -0.17, 0.03]}, "conductivity_mass_in_electron_masses": {"300 K": [2.2, 2.2, 2.2, 2.6], "600 K": [2.7, 2.7, 2.8, 3.2], "900 K": [3.6, 3.6, 3.7, 4.1]}, "seebeck_mass_in_electron_masses": {"300 K": [2.6, 2.6, 2.7, 3.2], "600 K": [3.0, 3.0, 3.0, 3.2], "900 K": [3.3, 3.3, 3.3, 3.5]}, "highest_power_factor_over_relaxation_time_1e10_W_per_m_K2_s": {"300 K": 8.6, "600 K": 21, "900 K": 30}, "doping_at_that_power_factor_per_cm3": {"300 K": 6e+20, "600 K": 1e+21, "900 K": 1e+21}, "seebeck_coefficient_at_that_power_factor_microvolt_per_K": {"300 K": 112, "600 K": 156, "900 K": 209}, "gap_of_these_bands_eV": 5.74}, "ground_state": {"method": "r²SCAN", "program": "dft", "energy_above_hull_meV_per_atom": 0, "magnetic_order": "none"}, "notes_on_the_results": {"notes": ["The bands are r²SCAN's, corrected by a fit to HSE06's own levels at 45 k-points. Near the edges the fit misses a point that is left out of it by about 3 meV, on average.", "The bands have a gap of 5.74 eV, against a gap of 4.65 eV in r²SCAN with spin–orbit coupling.", "Within 0.3 eV of their top, the valence bands have maxima at Γ (one valley), at a point near k = (0.38, 1, −0.38) (2 valleys, 0.17 eV lower) and at the zone-boundary point k = (0, 1, 0) (one valley, 0.28 eV lower). Here k is in the reciprocal axes of the conventional cell. Valleys with a barrier of under 15 meV between them count as one.", "The highest power factor is sought among the dopings of 10¹⁷ to 10²¹ per cm³ that give the coefficient the carriers' own sign, and leave the Fermi level within 0.5 eV of the gap. At 600 and 900 K it is still rising at one of those limits."], "on_the_method": {"known_error": "In our only tests with gaps over 1 eV in r²SCAN, on three oxides and TiCoSb, whose gaps reach 2.2 eV, it fell short of all 14 measured coefficients, typically by a third."}}, "run_times": {"this_property": ["r²SCAN+SOC single point with band energies, 5 runs (12 atoms, 75 k-points): from 9 s (bands at 14 k-points) to 27 s (bands at 115 k-points) on 16 vCPUs (AMD EPYC), summing to 87 s.", "Gaussian-process model of a hybrid's correction to the bands, 3 runs: 2 to 3 s each on 4 vCPUs (AMD EPYC), summing to 7 s.", "HSE06+SOC single point with band energies, 2 runs (12 atoms, 36 k-points, light settings): 82 s (bands at 13 k-points) and 86 s (bands at 18 k-points) on 16 vCPUs (AMD EPYC).", "BoltzTraP2, band interpolation and Boltzmann transport (12 atoms, 12 bands, 307 irreducible k-points): 7 s on 4 vCPUs (AMD EPYC).", "BoltzTraP2, band interpolation and search for valleys (12 atoms, 12 bands, 307 irreducible k-points): 4 s on 4 vCPUs (AMD EPYC).", "Together these used 69 vCPU-minutes."]}}